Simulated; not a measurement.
{"layers_of": "CHC", "formula": "C2H", "series": "Only the coverage changes.", "face": "Mo(111)", "about": "Part of a network of reactions for the thermal atomic layer deposition of Mo on itself. The slab was cut from the crystal at rev-vdW-DF2's lattice (a = 3.149 Å), and is 9.7 Å thick, with its lowest 50% of atoms held. In rev-vdW-DF2 its surface energy is 8% above that of the lowest face that was tried, (110). In rev-vdW-DF2's tests of this slab with Cl, CO and an adatom, a finer k-mesh than the energies' moved an energy of adsorption by up to 0.03 eV (1.5%), a wider cell (where the site was the same) by 0.010 eV (0.6%), and more held layers by 0.06 eV (3.7%), where the percentages are of those energies' mean size.", "method": "Plane-wave PAW DFT in our DFT code. rev-vdW-DF2 made the structures and vibrations, from starts that learned potentials proposed, and r²SCAN+rVV10, optB88-vdW and RPBE are single points on those structures. optB88-vdW is close kin to rev-vdW-DF2, so their agreement shows little. RPBE has no dispersion, so it binds large fragments too weakly, to the slab and to each other. A star marks what is adsorbed. Energies are electronic, with no zero-point energy unless they say so. PET-MAD ran with D3 dispersion. The slab is Mo84, with its lowest 42 atoms held, in a cell of 1.20 nm² by 27.5 Å, with a dipole correction. Its k-mesh is 2×2 shifted for structures and 3×3 shifted for energies, which are extrapolated from a Gaussian smearing of 0.2 eV. Each energy had a search for lower electronic states. rev-vdW-DF2's also tested for a magnet, and the other methods have spin only where it found one. Each layer is the lowest that was found with every copy whole and touching the slab, and with no atom of the slab over about 1.8 Å from its site. It has to repeat with the cell, so an order that doesn't fit is missed. Copies may not come within bonding distance, of about 1.25 single bonds, except by metal, Si or B atoms, or as bare P. Nothing here tests a layer against breaking up, or against a compound of the film.", "known_errors": ["Against 9 binding energies of H, O and small molecules on Ru, Rh and Ir, derived from measurements, the mean absolute error was 0.33 eV (29% of the mean size) in rev-vdW-DF2, 0.49 (43%) in r²SCAN+rVV10, 0.33 (29%) in optB88-vdW and 0.29 (25%) in RPBE. In rev-vdW-DF2, all of them were too strong. RPBE's error is mostly that of NH₃ and two alkanes, which it binds too weakly or not at all. In rev-vdW-DF2, 7 differences between them of over 0.2 eV (0.61 on average) were 25% off, and 100% had the right sign. So rev-vdW-DF2 missed our pass mark (0.2 eV and 25%, with differences under 50% off and 85% right in sign). Trends between faces are barely tested. No measured case had a halogen, a precursor or a large ligand, or was on Mo or a compound.", "Against the 7 densest layers seen in vacuum on Ru and Rh, the mean absolute error was 0.10 of a layer (17% of the mean size) in rev-vdW-DF2, 0.14 (23%) in r²SCAN+rVV10, 0.10 (17%) in optB88-vdW and 0.08 (14%) in RPBE. Ours end where one more molecule binds by under 30 kT, partly at assumed temperatures, and Cl's and Br's were 56% and 31% too dense in rev-vdW-DF2, though slow sticking may limit the measured ones. Against 2 measured falls of binding with coverage on Ru, the mean absolute error was 0.18 eV (41% of the mean size) in rev-vdW-DF2, 0.15 (34%) in r²SCAN+rVV10, 0.18 (40%) in optB88-vdW and 0.07 (16%) in RPBE. So rev-vdW-DF2 met our pass mark (20% in the layers, and 0.2 eV and 50% in the falls). No measured case was of a large ligand, or on Mo or a compound.", "For 42 random fragments and faces, a search twice as long from another seed differed by 0.010 eV a copy on average over 216 counts (4% of their mean change with coverage), and 0.24 at worst, where no atom of the slab had moved by over 0.8 Å. Where one had, it was 0.037 eV a copy on average over 69 counts (11% of their mean change with coverage), and 0.23 at worst.", "In 54 random cases with no spin in the narrower cells, VASP's r²SCAN+rVV10 gave the changes in a copy's mean energy with coverage within 0.011 eV of this program's on average (2.4% of their mean size), and 0.05 eV at worst."], "search": "At each count the learned potential PET-MAD began 80 to 112 relaxations, of ordered and random arrangements and of changes to the lowest. Another learned potential also ranked the lowest, with short anneals. DFT relaxed up to 4 of each count, and a lower one may exist.", "reaction": "2 CH4(g) → CHC* + 3.5 H2(g)", "how_to_read": "A further copy's energy is the mean for those added since the row before. Structures have z from the clean slab's highest atom. Distances between copies leave out H. Only the last listed copy vibrates, with everything else still, and it needn't be a typical one.", "clean_face_in_rev-vdW-DF2": {"sides_Å": [[11.78, 0.0], [-5.89, 10.2]], "repeats_of_its_smallest_cell": 7, "work_function_eV": 4.27, "highest_atoms_Å": "Mo 2.52 6.31 -1.44; Mo 5.88 3.40 -1.44; Mo 9.25 0.48 -1.44; Mo -1.69 4.86 -1.44; Mo 1.68 1.94 -1.44; Mo -0.85 9.23 -1.44; Mo 6.72 7.77 -1.44; Mo -0.01 6.80 -0.72; Mo 3.36 3.88 -0.72; Mo 6.73 0.97 -0.72; Mo 7.57 5.34 -0.72; Mo -0.85 2.43 -0.72; Mo -3.37 9.71 -0.72; Mo 4.20 8.26 -0.72; Mo 1.67 8.74 0.00; Mo 5.04 5.83 0.00; Mo 8.41 2.91 0.00; Mo -2.53 7.28 0.00; Mo 0.83 4.37 0.00; Mo 4.20 1.45 0.00; Mo -0.01 0.00 0.00"}, "layers": [{"copies": 1, "per_nm²": 0.8, "each_further_copy_eV": {"rev-vdW-DF2": 1.26, "r²SCAN+rVV10": 1.42, "optB88-vdW": 1.42, "RPBE": 2.07, "range": "0.81 eV, 53% of their mean size (0.16 eV without RPBE)", "signs": "agree"}, "in_rev-vdW-DF2": {"copies_by_their_bonds": {"C to 4 Mo (×2)": 1}, "bonds_to_the_slab_Å": {"C–Mo": "2.15 to 2.38"}, "mean_bader_charge_e": -1.57, "work_function_eV": 4.25, "largest_move_of_a_slab_atom_Å": 0.15, "the_last_copy's_wavenumbers_cm-1": "339 352 403 440 481 679 956 1077 2545", "structure_Å": "C 2.26 2.63 0.48; C 0.92 2.10 0.65; H 0.78 1.41 1.54"}}, {"copies": 3, "per_nm²": 2.5, "each_further_copy_eV": {"rev-vdW-DF2": 1.01, "r²SCAN+rVV10": 1.16, "optB88-vdW": 1.16, "RPBE": 1.83, "range": "0.82 eV, 64% of their mean size (0.15 eV without RPBE)", "signs": "agree"}, "mean_of_all_copies_eV": {"rev-vdW-DF2": 1.09, "r²SCAN+rVV10": 1.25, "optB88-vdW": 1.25, "RPBE": 1.91}, "in_rev-vdW-DF2": {"copies_by_their_bonds": {"C to 4 Mo (×2)": 3}, "bonds_to_the_slab_Å": {"C–Mo": "2.13 to 2.38"}, "to_the_nearest_other_copy_Å": "3.92 to 3.93", "mean_bader_charge_e": -1.6, "work_function_eV": 4.21, "largest_move_of_a_slab_atom_Å": 0.15, "the_last_copy's_wavenumbers_cm-1": "329 367 420 431 480 675 965 1082 2527", "structure_Å": "C 9.83 1.16 0.47; C 8.51 0.62 0.66; H 8.39 -0.09 1.55; C 6.53 4.01 0.49; C 5.16 3.58 0.65; H 4.97 2.91 1.55; C 7.25 8.48 0.49; C 5.94 7.89 0.66; H 5.83 7.20 1.56"}}, {"copies": 6, "per_nm²": 5.0, "each_further_copy_eV": {"rev-vdW-DF2": 1.26, "r²SCAN+rVV10": 1.45, "optB88-vdW": 1.42, "RPBE": 2.12, "range": "0.86 eV, 55% of their mean size (0.19 eV without RPBE)", "signs": "agree"}, "mean_of_all_copies_eV": {"rev-vdW-DF2": 1.18, "r²SCAN+rVV10": 1.35, "optB88-vdW": 1.33, "RPBE": 2.02}, "in_rev-vdW-DF2": {"copies_by_their_bonds": {"C to 4 Mo (×2)": 6}, "bonds_to_the_slab_Å": {"C–Mo": "2.10 to 2.58"}, "to_the_nearest_other_copy_Å": "3.04 to 3.13", "mean_bader_charge_e": -1.54, "work_function_eV": 4.17, "largest_move_of_a_slab_atom_Å": 0.23, "the_last_copy's_wavenumbers_cm-1": "290 391 399 451 498 720 982 1144 2664", "structure_Å": "C 3.16 6.93 0.53; C 1.79 6.53 0.69; H 1.57 5.90 1.61; C 2.19 2.64 0.53; C 0.86 2.12 0.72; H 0.70 1.51 1.66; C 7.39 8.40 0.50; C 6.04 7.95 0.71; H 5.82 7.36 1.64; C -1.11 5.52 0.51; C -2.44 5.03 0.71; H -2.62 4.39 1.62; C 8.33 0.62 0.50; C 9.67 1.13 0.72; H 10.17 0.80 1.67; C 6.48 4.03 0.51; C 5.13 3.62 0.73; H 4.92 2.99 1.64"}}, {"copies": 7, "per_nm²": 5.8, "each_further_copy_eV": {"rev-vdW-DF2": 1.2, "r²SCAN+rVV10": 1.43, "optB88-vdW": 1.36, "RPBE": 2.08, "range": "0.88 eV, 58% of their mean size (0.23 eV without RPBE)", "signs": "agree"}, "mean_of_all_copies_eV": {"rev-vdW-DF2": 1.18, "r²SCAN+rVV10": 1.36, "optB88-vdW": 1.33, "RPBE": 2.03}, "in_rev-vdW-DF2": {"copies_by_their_bonds": {"C to 4 Mo (×2)": 7}, "bonds_to_the_slab_Å": {"C–Mo": "2.10 to 2.44"}, "to_the_nearest_other_copy_Å": "3.04", "mean_bader_charge_e": -1.52, "work_function_eV": 4.13, "largest_move_of_a_slab_atom_Å": 0.17, "the_last_copy's_wavenumbers_cm-1": "295 373 400 454 497 700 977 1120 2652", "structure_Å": "C 9.84 1.13 0.52; C 8.49 0.68 0.73; H 8.28 0.09 1.67; C -1.10 5.50 0.52; C -2.45 5.05 0.73; H -2.66 4.46 1.67; C 7.31 8.42 0.52; C 5.97 7.96 0.73; H 5.76 7.37 1.67; C -0.26 9.88 0.52; C -1.61 9.42 0.73; H -1.82 8.83 1.67; C 2.26 2.59 0.52; C 0.92 2.14 0.73; H 0.71 1.54 1.67; C 6.47 4.05 0.52; C 5.13 3.59 0.73; H 4.92 3.00 1.67; C 3.10 6.96 0.52; C 1.76 6.51 0.73; H 1.55 5.92 1.67"}}, {"copies": 8, "per_nm²": 6.7, "each_further_copy_eV": {"rev-vdW-DF2": 3.51, "r²SCAN+rVV10": 3.86, "optB88-vdW": 3.54, "RPBE": 4.34, "range": "0.83 eV, 22% of their mean size (0.35 eV without RPBE)", "signs": "agree"}, "mean_of_all_copies_eV": {"rev-vdW-DF2": 1.47, "r²SCAN+rVV10": 1.67, "optB88-vdW": 1.61, "RPBE": 2.31}, "in_rev-vdW-DF2": {"copies_by_their_bonds": {"C to 4 Mo (×2)": 7, "C to 2 Mo (×2)": 1}, "bonds_to_the_slab_Å": {"C–Mo": "1.95 to 2.51"}, "to_the_nearest_other_copy_Å": "2.60 to 3.06", "mean_bader_charge_e": -1.41, "work_function_eV": 4.08, "largest_move_of_a_slab_atom_Å": 0.34, "the_last_copy_is_bonded": "C to 4 Mo (×2)", "the_last_copy's_wavenumbers_cm-1": "314 345 418 457 502 730 1011 1159 2517", "structure_Å": "C -0.22 9.83 0.51; C -1.56 9.37 0.71; H -1.77 8.78 1.65; C -1.14 5.58 0.51; C -2.50 5.17 0.77; H -2.72 4.71 1.76; C 7.35 8.32 0.53; C 6.00 7.89 0.74; H 5.79 7.31 1.68; C 6.46 4.05 0.52; C 5.13 3.58 0.73; H 4.93 2.98 1.66; C 2.23 2.66 0.52; C 1.94 1.29 0.75; H 1.39 1.03 1.69; C -0.43 3.21 1.29; C -1.49 2.43 1.49; H -1.68 1.77 2.35; C 8.43 0.71 0.49; C 9.44 -0.26 0.78; H 9.95 -0.22 1.77; C 3.11 6.92 0.52; C 1.76 6.56 0.73; H 1.52 5.97 1.67"}}, {"copies": 9, "per_nm²": 7.5, "each_further_copy_eV": {"rev-vdW-DF2": 3.63, "r²SCAN+rVV10": 4.04, "optB88-vdW": 3.58, "RPBE": 4.47, "range": "0.89 eV, 23% of their mean size (0.46 eV without RPBE)", "signs": "agree"}, "mean_of_all_copies_eV": {"rev-vdW-DF2": 1.71, "r²SCAN+rVV10": 1.94, "optB88-vdW": 1.83, "RPBE": 2.55}, "in_rev-vdW-DF2": {"copies_by_their_bonds": {"C to 4 Mo (×2)": 4, "C to 4 Mo (×2); H to 1 Mo": 2, "C to 2 Mo (×2)": 2, "C to 2 Mo; C to 4 Mo": 1}, "bonds_to_the_slab_Å": {"C–Mo": "1.96 to 2.62", "H–Mo": "2.12 to 2.17"}, "to_the_nearest_other_copy_Å": "2.57 to 3.05", "mean_bader_charge_e": -1.33, "work_function_eV": 4.07, "largest_move_of_a_slab_atom_Å": 0.47, "the_last_copy_is_bonded": "C to 2 Mo (×2)", "the_last_copy's_wavenumbers_cm-1": "240 355 419 474 529 616 926 1389 2980", "structure_Å": "C -1.71 9.33 0.51; C -0.38 9.82 0.72; H 0.13 9.53 1.67; C 2.96 7.02 0.52; C 2.89 5.60 0.74; H 2.45 5.22 1.72; C 5.95 8.15 0.56; C 6.93 7.12 0.69; H 7.61 7.20 1.61; C -0.92 6.86 1.26; C 0.33 6.46 1.47; H 0.98 6.71 2.31; C 9.11 5.12 0.53; C 8.27 4.52 1.44; H 7.87 4.91 2.38; C 1.90 1.16 0.51; C 2.36 2.51 0.74; H 2.02 2.99 1.69; C 5.59 4.07 0.27; C 5.87 2.73 0.75; H 6.20 2.58 1.80; C 8.40 0.66 0.51; C 9.48 -0.25 0.68; H 10.07 -0.19 1.64; C -0.50 3.44 1.21; C -1.43 2.48 1.44; H -1.45 1.81 2.31"}}, {"copies": 12, "per_nm²": 10.0, "each_further_copy_eV": {"rev-vdW-DF2": 4.15, "r²SCAN+rVV10": 4.54, "optB88-vdW": 4.0, "RPBE": 4.58, "range": "0.58 eV, 13% of their mean size (0.54 eV without RPBE)", "signs": "agree"}, "mean_of_all_copies_eV": {"rev-vdW-DF2": 2.32, "r²SCAN+rVV10": 2.59, "optB88-vdW": 2.37, "RPBE": 3.06}, "in_rev-vdW-DF2": {"copies_by_their_bonds": {"C to 4 Mo (×2)": 4, "C to 1 Mo": 3, "C to 4 Mo (×2); H to 1 Mo": 2, "C to 2 Mo (×2)": 2, "C to 2 Mo; C to 4 Mo": 1}, "bonds_to_the_slab_Å": {"C–Mo": "1.96 to 2.58", "H–Mo": "2.12"}, "to_the_nearest_other_copy_Å": "2.60 to 2.95", "mean_bader_charge_e": -1.09, "work_function_eV": 4.33, "largest_move_of_a_slab_atom_Å": 0.68, "the_last_copy_is_bonded": "C to 2 Mo (×2)", "the_last_copy's_wavenumbers_cm-1": "249 351 428 480 533 640 930 1382 3023", "structure_Å": "C -1.71 9.30 0.51; C -0.37 9.77 0.70; H 0.13 9.48 1.67; C -5.49 10.15 2.46; C -5.31 10.07 3.67; H -5.15 10.00 4.73; C 2.97 7.03 0.53; C 2.85 5.60 0.71; H 2.36 5.24 1.68; C 5.95 8.14 0.52; C 6.96 7.15 0.69; H 7.61 7.29 1.62; C 5.56 4.06 0.25; C 5.97 2.74 0.73; H 6.37 2.67 1.76; C -0.92 6.88 1.22; C 0.36 6.56 1.42; H 0.99 6.76 2.29; C 9.07 5.13 0.53; C 8.23 4.55 1.44; H 7.79 4.93 2.37; C 1.91 1.21 0.50; C 2.32 2.58 0.72; H 1.95 3.01 1.68; C 5.04 5.92 2.66; C 5.09 5.81 3.88; H 5.13 5.71 4.95; C 4.23 1.38 2.54; C 4.28 1.40 3.77; H 4.32 1.43 4.84; C 8.35 0.65 0.51; C 9.38 -0.28 0.73; H 9.93 -0.25 1.70; C -0.58 3.51 1.18; C -1.49 2.54 1.44; H -1.46 1.87 2.31"}}, {"copies": 14, "per_nm²": 11.6, "each_further_copy_eV": {"rev-vdW-DF2": 4.75, "r²SCAN+rVV10": 5.17, "optB88-vdW": 4.59, "RPBE": 5.29, "range": "0.70 eV, 14% of their mean size (0.58 eV without RPBE)", "signs": "agree"}, "mean_of_all_copies_eV": {"rev-vdW-DF2": 2.67, "r²SCAN+rVV10": 2.96, "optB88-vdW": 2.69, "RPBE": 3.38}, "in_rev-vdW-DF2": {"copies_by_their_bonds": {"C to 1 Mo": 5, "C to 4 Mo (×2)": 3, "C to 4 Mo (×2); H to 1 Mo": 3, "C to 2 Mo (×2)": 2, "C to 2 Mo; C to 4 Mo": 1}, "bonds_to_the_slab_Å": {"C–Mo": "1.96 to 2.50", "H–Mo": "2.12 to 2.16"}, "to_the_nearest_other_copy_Å": "2.54 to 2.91", "mean_bader_charge_e": -0.95, "work_function_eV": 4.3, "largest_move_of_a_slab_atom_Å": 0.64, "the_last_copy_is_bonded": "C to 1 Mo", "the_last_copy's_wavenumbers_cm-1": "68 83 272 291 385 604 613 1950 3357", "structure_Å": "C 5.15 3.67 0.54; C 6.10 2.64 0.74; H 6.67 2.67 1.72; C -2.38 7.52 2.42; C -2.38 7.68 3.64; H -2.36 7.83 4.70; C 8.40 0.66 0.49; C 9.49 -0.24 0.60; H 10.09 -0.16 1.55; C 2.13 8.90 2.66; C 2.39 9.15 3.83; H 2.62 9.36 4.85; C 1.87 1.13 0.47; C 2.22 2.50 0.70; H 1.85 2.91 1.69; C 5.93 8.07 0.46; C 6.91 7.08 0.65; H 7.51 7.19 1.60; C 3.08 6.93 0.53; C 2.85 5.54 0.69; H 2.36 5.25 1.68; C 9.14 5.19 0.54; C 8.26 4.57 1.39; H 7.81 4.94 2.32; C -5.49 10.10 2.46; C -5.29 10.05 3.67; H -5.11 10.00 4.72; C -0.56 3.34 1.22; C -1.53 2.46 1.50; H -1.55 1.78 2.36; C 5.15 5.80 2.58; C 5.19 5.84 3.81; H 5.22 5.89 4.88; C -1.68 9.36 0.50; C -0.38 9.87 0.68; H 0.12 9.54 1.65; C 0.65 7.13 1.26; C 0.02 5.99 1.55; H -0.72 5.82 2.33; C 4.19 1.49 2.56; C 4.24 1.50 3.79; H 4.28 1.51 4.86"}}, {"copies": 16, "per_nm²": 13.3, "mean_of_all_copies_eV": {"rev-vdW-DF2": 2.88, "r²SCAN+rVV10": 3.19, "optB88-vdW": 2.9, "RPBE": 3.62}, "in_rev-vdW-DF2": {"copies_by_their_bonds": {"C to 1 Mo": 5, "C to 4 Mo (×2); H to 1 Mo": 4, "C to 1 Mo; C to 3 Mo": 3, "C to 2 Mo; C to 4 Mo": 1, "C to 4 Mo (×2)": 1, "C to 4 Mo; C to 5 Mo": 1, "C to 2 Mo (×2)": 1}, "bonds_to_the_slab_Å": {"C–Mo": "1.98 to 2.68", "H–Mo": "2.03 to 2.11"}, "to_the_nearest_other_copy_Å": "2.49 to 2.79", "mean_bader_charge_e": -0.93, "work_function_eV": 4.25, "largest_move_of_a_slab_atom_Å": 1.15, "the_last_copy_is_bonded": "C to 1 Mo; C to 3 Mo", "the_last_copy's_wavenumbers_cm-1": "193 342 384 420 501 682 865 1493 3158", "structure_Å": "C -4.57 8.62 0.54; C -3.64 8.77 1.52; H -3.58 9.37 2.43; C 6.53 3.36 0.39; C 5.15 3.53 0.78; H 4.96 4.04 1.75; C 1.24 4.33 2.64; C 1.57 4.49 3.81; H 1.84 4.61 4.84; C 5.56 9.99 2.29; C 5.44 9.97 3.51; H 5.33 9.97 4.58; C -2.50 4.99 0.50; C -1.20 5.54 0.59; H -0.67 5.30 1.57; C 8.83 1.70 -0.26; C 9.70 0.60 0.35; H 9.33 0.39 1.36; C -1.52 9.58 0.50; C -0.74 8.42 0.67; H -0.14 8.34 1.65; C 6.86 6.15 1.19; C 6.01 6.34 2.15; H 5.90 6.71 3.17; C 7.65 3.41 2.96; C 7.09 3.53 4.05; H 6.58 3.65 4.98; C 3.74 7.84 1.23; C 2.90 8.14 2.18; H 2.82 8.16 3.26; C 6.95 0.02 1.27; C 6.15 1.01 1.65; H 6.38 1.68 2.50; C -2.19 6.96 2.63; C -1.86 6.75 3.79; H -1.58 6.55 4.81; C 2.18 2.63 0.51; C 1.97 1.24 0.62; H 1.35 0.97 1.53; C 1.52 6.30 0.45; C 2.66 5.47 0.59; H 3.21 5.61 1.59; C 3.77 1.48 2.74; C 3.40 1.46 3.91; H 3.06 1.45 4.93; C 10.93 2.95 1.38; C 10.16 2.93 2.45; H 10.29 2.93 3.53"}}, {"copies": 17, "per_nm²": 14.1, "mean_of_all_copies_eV": {"rev-vdW-DF2": 3.04, "r²SCAN+rVV10": 3.36, "optB88-vdW": 3.05, "RPBE": 3.78}, "in_rev-vdW-DF2": {"copies_by_their_bonds": {"C to 1 Mo": 6, "C to 4 Mo (×2); H to 1 Mo": 5, "C to 1 Mo; C to 3 Mo": 2, "C to 4 Mo (×2)": 1, "C to 2 Mo; C to 3 Mo": 1, "C to 1 Mo; C to 2 Mo": 1, "C to 3 Mo; C to 4 Mo": 1}, "bonds_to_the_slab_Å": {"C–Mo": "1.95 to 2.67", "H–Mo": "1.96 to 2.10"}, "to_the_nearest_other_copy_Å": "2.41 to 2.81", "mean_bader_charge_e": -0.88, "work_function_eV": 4.17, "largest_move_of_a_slab_atom_Å": 0.89, "the_last_copy_is_bonded": "C to 1 Mo", "the_last_copy's_wavenumbers_cm-1": "91 100 267 319 373 575 622 1950 3352", "structure_Å": "C 1.89 5.86 0.21; C 2.75 6.93 0.69; H 3.30 6.74 1.64; C -0.30 7.55 1.21; C 0.47 7.78 2.23; H 0.49 7.65 3.31; C 3.95 4.26 1.27; C 4.55 4.94 2.20; H 4.85 4.88 3.24; C -1.67 2.62 1.30; C -0.41 2.31 1.54; H 0.09 2.00 2.46; C 3.68 1.82 2.75; C 3.41 1.74 3.94; H 3.16 1.66 4.98; C -2.60 4.93 0.52; C -1.24 5.31 0.59; H -0.76 5.01 1.59; C -2.37 6.32 2.75; C -2.29 5.70 3.81; H -2.24 5.09 4.69; C 2.02 2.62 0.50; C 1.94 1.19 0.63; H 1.46 0.89 1.60; C 2.23 9.39 2.72; C 2.60 9.80 3.82; H 2.96 10.20 4.74; C 6.41 4.18 0.40; C 6.13 2.81 0.63; H 5.66 2.63 1.67; C 7.83 2.96 2.64; C 7.39 2.90 3.79; H 7.02 2.84 4.79; C 5.86 7.97 0.48; C 6.90 7.03 0.69; H 7.45 7.10 1.67; C 6.00 9.60 2.45; C 5.95 9.29 3.64; H 5.94 9.01 4.67; C 8.41 0.79 0.46; C 9.43 -0.19 0.61; H 10.05 -0.02 1.56; C -2.97 9.15 1.44; C -2.67 8.71 2.57; H -2.50 8.63 3.63; C 4.79 -0.01 0.18; C 5.76 0.04 1.16; H 5.67 0.39 2.20; C 1.12 4.55 2.55; C 1.42 4.84 3.71; H 1.69 5.09 4.72"}}], "denser_layers": "The search stopped once further copies bound over 3.5 eV more weakly than a lone one on PET-MAD. Beyond 16 in the cell further copies bind over 3.5 eV more weakly than a lone one in rev-vdW-DF2, so those rows are forced packings. A real layer may saturate well before that, or take up more by rebuilding the face further.", "unevenness": "In rev-vdW-DF2 these counts lie above patches of a thinner and a denser layer: 14 (0.37 eV a cell). Either the copies gather into islands, or the denser layer rebuilds the face, or the cell or the search missed a lower arrangement.", "lower_structures": ["In rev-vdW-DF2, with 17 in the cell, a start in which two copies came within bonding distance ended 1.92 eV a cell lower, so that layer is at best metastable."], "whether_the_methods_agree_on_further_copies": {"margin_eV": 0.05, "on_each_member's_sign": {"agree": 8, "disagree": 0}, "on_each_pair's_order": {"agree": 24, "disagree": 0, "too_close_to_tell": 4}}, "doubts": ["Some of these results are doubtful; see the notes after them."], "notes_on_the_results": {"doubts": ["With 16, 17 in the cell, atoms of the slab move by up to 1.1 Å, which the listed structures don't show. So those energies include a lifting of atoms or a rebuilding of the face, which wasn't searched for itself. They can lie several eV a cell above the lowest, so no further copy's energy is listed between such a row and the next."]}, "run_times": ["a search for a fragment's layers with the learned potential PET-MAD (138 atoms): 3,742 s on 16 vCPUs (AMD EPYC).", "anneals by molecular dynamics, and relaxations with a learned potential, and not DFT, 10 runs (87 to 135 atoms): 70 to 195 s each on one shared H100.", "relaxations with a learned potential, and not DFT, 10 runs (87 to 135 atoms): 1 to 3 s each on one shared H100.", "rev-vdW-DF2 relaxation of a slab in our DFT code, 40 runs (84 to 135 atoms): 71 to 1,271 s each on 16 vCPUs (AMD EPYC, Intel Xeon).", "rev-vdW-DF2 single point on a slab in our DFT code, with a search for lower electronic states, 12 runs (84 to 135 atoms): 73 to 1,033 s each on 16 vCPUs (AMD EPYC, Intel Xeon).", "r²SCAN+rVV10 single point on a slab in our DFT code, with a search for lower electronic states, 11 runs (84 to 135 atoms): 220 to 997 s each on 16 vCPUs (AMD EPYC, Intel Xeon).", "optB88-vdW single point on a slab in our DFT code, with a search for lower electronic states, 11 runs (84 to 135 atoms): 70 to 208 s each on 16 vCPUs (AMD EPYC, Intel Xeon).", "RPBE single point on a slab in our DFT code, with a search for lower electronic states, 11 runs (84 to 135 atoms): 64 to 171 s each on 16 vCPUs (AMD EPYC, Intel Xeon).", "rev-vdW-DF2 force constants of an adsorbate by finite differences in our DFT code, 10 runs (87 to 135 atoms): 386 to 1,559 s each on 16 vCPUs (AMD EPYC, Intel Xeon)."]}